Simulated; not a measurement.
{"formula": "GaTeSe2", "space_group": "Pm", "property": "band gap under pressure", "method": {"name": "r²SCAN+rVV10, from cells of slightly less and more volume with the shape and atoms relaxed, at 0 K", "program": "dft", "known_error": "In our tests of r²SCAN on nine mostly stiff crystals without moments, the gap's dE/d ln V was on average 1.0 eV from the measured one and its dE/dP 7 meV per GPa, though a soft crystal's error per GPa can be many times that."}, "notes": ["The slopes leave out spin–orbit coupling, which can change them.", "The remaining notes are on the crystal's structure and ground state.", "Without spin–orbit coupling, a narrow gap in r²SCAN+rVV10 of a compound of Sb, Te, Hg or Tl can be too wide as well as too narrow."], "caution": "Some of these results are doubtful; see the notes after them.", "values": {"gap_slope_with_pressure_meV_per_GPa": -8.2, "gap_slope_with_log_volume_eV": 0.18, "least_direct_gap_slope_with_log_volume_eV": 0.18, "hydrostatic_bulk_modulus_GPa": 21.9}, "structure": {"cell": {"a": 6.653, "b": 3.958, "c": 9.073, "beta": 103.33}, "sites": [["Ga", "1a", 0, 0, 0], ["Ga", "1a", 0.5023, 0, 0.7205], ["Te", "1b", 0.0999, 0.5, 0.3556], ["Te", "1b", 0.2773, 0.5, 0.0795], ["Se", "1a", 0.4026, 0, 0.4429], ["Se", "1a", 0.8583, 0, 0.7404], ["Se", "1a", 0.8192, 0, 0.2008], ["Se", "1b", 0.3194, 0.5, 0.7813]], "relaxed_in": "r²SCAN+rVV10", "starting_structure": "a calculated one from the Alexandria database"}, "ground_state": {"method": "r²SCAN+rVV10", "program": "dft", "energy_above_hull_meV_per_atom": 97, "band_gap_eV": 0.82, "band_gap_with_spin_orbit_eV": 0.78, "magnetic_order": "none"}, "notes_on_the_results": {"notes": ["With 2% less and more volume (steps of 0.02 in ln V), and the shape and atoms relaxed, the pressure changes by +0.46 and −0.41 GPa, which is a bulk modulus of 21.9 GPa. Each 1% of volume changes a by 0.49%, b by 0.13% and c by 0.43%, and the angles too.", "The r²SCAN+rVV10 gap changes by −2 meV when squeezed and by +5 meV when stretched, so dE/d ln V is 0.18 eV and dE/dP is −8.2 meV per GPa. The two sides differ, so that slope is rough.", "The gap stays direct, so the least direct gap has nearly the same slope.", "A slope of under 1 eV in the volume is within the method's error, so even its sign is unsure."]}, "run_times": {"this_property": ["r²SCAN+rVV10 relaxation in a fixed cell, 9 runs (8 atoms, 160 k-points): from 14 s (4 steps) to 46 s (5 steps) on 16 vCPUs, summing to 4.5 min.", "r²SCAN+rVV10 single point with band energies, 3 runs (8 atoms, 96 k-points, bands at 43 k-points): 29 s each on 4 vCPUs (Intel Xeon), summing to 87 s.", "Together these used 77 vCPU-minutes."]}}